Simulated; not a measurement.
{"formula": "Ag2AlAsSe4", "space_group": "I-4", "property": "Pockels effect", "method": {"name": "r²SCAN perturbation theory for χ⁽²⁾, the Raman tensors and the Born charges, and r²SCAN+rVV10 finite displacements for the vibrations at Γ, in a clamped cell at 0 K and at low optical frequency", "program": "The DFT code, with our own scripts for combining those by Veithen, Gonze and Ghosez's formula", "known_error": "In our tests of χ⁽²⁾, from which the electrons' part follows, on CdTe, ZnGeP₂, GaAs and ZnO, whose gaps in r²SCAN are under 1.5 eV, the largest entries were 1.2, 1.2, 1.35 and 3.2 times those measured with infrared light (ZnO's by Zu et al., arXiv:2304.14532), and a smaller entry was far rougher."}, "notes": ["The electrons' response keeps r²SCAN's own gap, which is about 1.3 eV on its k-mesh, though a mesh can miss the band edges. The electrons' part of r doesn't rest on the vibrations, and is given for its own best directions.", "The remaining notes are on the crystal's structure and ground state.", "r²SCAN+rVV10 puts Cu's and Ag's filled d levels too high, so such a compound's gap is typically 0.6 to 1.1 eV too narrow, and can close."], "structure": {"cell": {"a": 6.054, "c": 11.308}, "sites": [["Ag", "2a", 0, 0, 0], ["Ag", "2c", 0, 0.5, 0.25], ["Al", "2b", 0, 0, 0.5], ["As", "2d", 0, 0.5, 0.75], ["Se", "8g", 0.2304, 0.2342, 0.618]], "relaxed_in": "r²SCAN+rVV10", "starting_structure": "a calculated one from the Alexandria database"}, "values": {"largest_r_pm_per_V": null, "largest_n3r_pm_per_V": null, "largest_n3r_over_the_permittivity_along_the_field_pm_per_V": null, "largest_electrons_part_pm_per_V": 3.18, "refractive_indices_for_light_polarised": {"across c": 3.006, "along c": 2.974}}, "ground_state": {"method": "r²SCAN+rVV10", "program": "dft", "energy_above_hull_meV_per_atom": 127, "magnetic_order": "none"}, "notes_on_the_results": {"notes": ["No r is given. A polar vibration, at 14i cm⁻¹, is too near zero to tell whether the crystal would distort, since for such a vibration a real frequency under 20 cm⁻¹ can't be told from an imaginary one. That vibration's kinetic energy is 57% Ag and 39% Se."]}, "run_times": {"this_property": ["r²SCAN DFPT Raman tensors and χ⁽²⁾ with their ground state (8 atoms, 4×4×4 k-mesh, 6×6×6 k-mesh for the density and further k-points of its own for the field's response): 5.0 min on 16 vCPUs (Intel Xeon).", "r²SCAN+rVV10 finite-difference Γ-point phonons with their ground state, 2 runs (8 atoms): 3.5 min (5×5×5 k-mesh) and 6.6 min (432 k-points) on 16 vCPUs (Intel Xeon).", "r²SCAN DFPT permittivity and Born charges with their ground state (8 atoms, 5×5×5 k-mesh, further k-points of its own for the field's response): 25 s on 16 vCPUs (AMD EPYC).", "Together these used 4.1 vCPU-hours."]}}